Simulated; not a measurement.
{"series": "Core levels after adsorption of the compounds M(NMe2)4 on bare W(110)", "what_changes": "the central atom M", "about": "These values are gathered from the members' own records, and the series may have further members that aren't given here. A pair of members is compared in the methods that have both. The methods disagree on it if two put it in opposite orders, each by more than any stated margin, and it's otherwise too close to tell if one is within that margin. Signs are counted likewise. A percentage is null where the mean size is within the margin. Agreement between methods doesn't show that they're right.", "quantities": [{"quantity": "shift of the named atom's line from the free molecule's, in eV", "methods_and_checks": ["Plane-wave PAW DFT in VASP 6.6.1, as the difference of total energies with and without a core hole, corrected on a surface for the hole's periodic images. Each functional takes the same structure, which r²SCAN+rVV10 in our DFT code relaxed, mostly from a learned potential's proposal. Each element's binding energies are tied to one measured line, so the functionals' agreement on their size shows little, and it's their changes between members that test them. The runs have a frozen core, and on our test molecules r²SCAN's 2p shifts of Al, Si, P and S were on average 6 to 7% larger than all-electron PySCF's, by up to 0.6 eV, and some metals' were off by as large a share or more. A small shift whose initial- and final-state parts nearly cancel can be off by a larger one. A member with unlike atoms of an element gives the sort that its note names. Unless the quantity names an element, that atom can be of another element from one member to the next, as the one that binds comes first. Outside metals each face has its own zero, its vacuum level, so a change of binding energy between faces includes that of their potentials, and spectra wouldn't show it as it stands. Members can differ in their site and coverage, and their own records have the known errors."], "members": [{"member": "Ti(NMe2)4", "note": "2p3/2 of Ti in Ti(NMe2)4, bonded to 4 N; counted from free Ti(NMe2)4's Ti bonded to 4 N; its own record has a doubt; its sort is unchecked against measurements. The runs have no spin, and for such a Ti cases with and without spin compare poorly.", "RPBE": -0.99, "PBEsol": -0.7}, {"member": "Zr(NMe2)4", "note": "3d5/2 of Zr in Zr(NMe2)4, bonded to 4 N; counted from free Zr(NMe2)4's Zr bonded to 4 N; its sort is unchecked against measurements", "r²SCAN": -0.55, "RPBE": -0.69, "PBEsol": -0.43}, {"member": "Sn(NMe2)4", "note": "3d5/2 of Sn in Sn(NMe2)4, bonded to 4 N, and to 3 W of the surface; counted from free Sn(NMe2)4's Sn bonded to 4 N; its sort is unchecked against measurements", "r²SCAN": -1.07, "RPBE": -1.2, "PBEsol": -1.03}, {"member": "Hf(NMe2)4", "note": "4f7/2 of Hf in Hf(NMe2)4, bonded to 4 N; counted from free Hf(NMe2)4's Hf bonded to 4 N; its sort is unchecked against measurements", "r²SCAN": -0.24, "RPBE": -0.39, "PBEsol": -0.17}]}, {"quantity": "N 1s binding energy from the Fermi level, in eV", "methods_and_checks": ["Plane-wave PAW DFT in VASP 6.6.1, as the difference of total energies with and without a core hole, corrected on a surface for the hole's periodic images. Each functional takes the same structure, which r²SCAN+rVV10 in our DFT code relaxed, mostly from a learned potential's proposal. Each element's binding energies are tied to one measured line, so the functionals' agreement on their size shows little, and it's their changes between members that test them. The runs have a frozen core, and on our test molecules r²SCAN's 2p shifts of Al, Si, P and S were on average 6 to 7% larger than all-electron PySCF's, by up to 0.6 eV, and some metals' were off by as large a share or more. A small shift whose initial- and final-state parts nearly cancel can be off by a larger one. A member with unlike atoms of an element gives the sort that its note names. Unless the quantity names an element, that atom can be of another element from one member to the next, as the one that binds comes first. Outside metals each face has its own zero, its vacuum level, so a change of binding energy between faces includes that of their potentials, and spectra wouldn't show it as it stands. Members can differ in their site and coverage, and their own records have the known errors."], "members": [{"member": "Ti(NMe2)4", "note": "1s of N in Ti(NMe2)4, bonded to 2 C and Ti, and to W of the surface; its sort is unchecked against measurements", "r²SCAN": 398.64, "RPBE": 398.66, "PBEsol": 398.81}, {"member": "Zr(NMe2)4", "note": "1s of N in Zr(NMe2)4, bonded to 2 C and Zr, and to W of the surface; its sort is unchecked against measurements", "r²SCAN": 398.64, "RPBE": 398.66, "PBEsol": 398.8}, {"member": "Sn(NMe2)4", "note": "1s of N in Sn(NMe2)4, bonded to 2 C and Sn, and to W of the surface; its sort is unchecked against measurements", "r²SCAN": 398.07, "RPBE": 398.12, "PBEsol": 398.27}, {"member": "Hf(NMe2)4", "note": "1s of N in Hf(NMe2)4, bonded to 2 C and Hf, and to W of the surface; its sort is unchecked against measurements", "r²SCAN": 398.7, "RPBE": 398.74, "PBEsol": 398.87}], "agreement": {"margin": 0.1, "all methods": {"on_each_member's_sign": {"agree": 4, "disagree": 0}, "on_each_pair's_order": {"agree": 3, "disagree": 0, "too_close_to_tell": 3}}, "RPBE against r²SCAN": {"on_each_member's_sign": {"agree": 4, "disagree": 0}, "on_each_pair's_order": {"agree": 3, "disagree": 0, "too_close_to_tell": 3}, "mean_difference": 0.0325, "mean_absolute_difference_as_percent_of_the_mean_size": 0.0, "mean_absolute_difference_in_changes_between_members_as_percent_of_their_mean_size": 5.8}, "PBEsol against r²SCAN": {"on_each_member's_sign": {"agree": 4, "disagree": 0}, "on_each_pair's_order": {"agree": 3, "disagree": 0, "too_close_to_tell": 3}, "mean_difference": 0.175, "mean_absolute_difference_as_percent_of_the_mean_size": 0.0, "mean_absolute_difference_in_changes_between_members_as_percent_of_their_mean_size": 6.3}}}, {"quantity": "C 1s binding energy from the Fermi level, in eV", "methods_and_checks": ["Plane-wave PAW DFT in VASP 6.6.1, as the difference of total energies with and without a core hole, corrected on a surface for the hole's periodic images. Each functional takes the same structure, which r²SCAN+rVV10 in our DFT code relaxed, mostly from a learned potential's proposal. Each element's binding energies are tied to one measured line, so the functionals' agreement on their size shows little, and it's their changes between members that test them. The runs have a frozen core, and on our test molecules r²SCAN's 2p shifts of Al, Si, P and S were on average 6 to 7% larger than all-electron PySCF's, by up to 0.6 eV, and some metals' were off by as large a share or more. A small shift whose initial- and final-state parts nearly cancel can be off by a larger one. A member with unlike atoms of an element gives the sort that its note names. Unless the quantity names an element, that atom can be of another element from one member to the next, as the one that binds comes first. Outside metals each face has its own zero, its vacuum level, so a change of binding energy between faces includes that of their potentials, and spectra wouldn't show it as it stands. Members can differ in their site and coverage, and their own records have the known errors."], "members": [{"member": "Ti(NMe2)4", "note": "1s of C in Ti(NMe2)4, bonded to 3 H and N; its own record has a doubt; its sort is unchecked against measurements. With a hole in every cell the work function is under 2 eV, so the species probably draws too many electrons.", "r²SCAN": 286.17, "RPBE": 286.1, "PBEsol": 286.1}, {"member": "Zr(NMe2)4", "note": "1s of C in Zr(NMe2)4, bonded to 3 H and N; its sort is unchecked against measurements", "r²SCAN": 285.55, "RPBE": 285.49, "PBEsol": 285.46}, {"member": "Sn(NMe2)4", "note": "1s of C in Sn(NMe2)4, bonded to 3 H and N; the mean of 4 at 285.04 and 4 at 285.21 in r²SCAN; its sort is unchecked against measurements", "r²SCAN": 285.13, "RPBE": 285.12, "PBEsol": 285.09}, {"member": "Hf(NMe2)4", "note": "1s of C in Hf(NMe2)4, bonded to 3 H and N; its own record has a doubt; its sort is unchecked against measurements. With a hole in every cell the work function is under 2 eV, so the species probably draws too many electrons.", "r²SCAN": 286.49, "RPBE": 286.4, "PBEsol": 286.38}], "agreement": {"margin": 0.1, "all methods": {"on_each_member's_sign": {"agree": 4, "disagree": 0}, "on_each_pair's_order": {"agree": 6, "disagree": 0}}, "RPBE against r²SCAN": {"on_each_member's_sign": {"agree": 4, "disagree": 0}, "on_each_pair's_order": {"agree": 6, "disagree": 0}, "mean_difference": -0.0575, "mean_absolute_difference_as_percent_of_the_mean_size": 0.0, "mean_absolute_difference_in_changes_between_members_as_percent_of_their_mean_size": 5.3}, "PBEsol against r²SCAN": {"on_each_member's_sign": {"agree": 4, "disagree": 0}, "on_each_pair's_order": {"agree": 6, "disagree": 0}, "mean_difference": -0.0775, "mean_absolute_difference_as_percent_of_the_mean_size": 0.0, "mean_absolute_difference_in_changes_between_members_as_percent_of_their_mean_size": 4.9}}}, {"quantity": "shift from the substrate's own line, of a surface atom that the species has changed, in eV", "methods_and_checks": ["Plane-wave PAW DFT in VASP 6.6.1, as the difference of total energies with and without a core hole, corrected on a surface for the hole's periodic images. Each functional takes the same structure, which r²SCAN+rVV10 in our DFT code relaxed, mostly from a learned potential's proposal. Each element's binding energies are tied to one measured line, so the functionals' agreement on their size shows little, and it's their changes between members that test them. The runs have a frozen core, and on our test molecules r²SCAN's 2p shifts of Al, Si, P and S were on average 6 to 7% larger than all-electron PySCF's, by up to 0.6 eV, and some metals' were off by as large a share or more. A small shift whose initial- and final-state parts nearly cancel can be off by a larger one. A member with unlike atoms of an element gives the sort that its note names. Unless the quantity names an element, that atom can be of another element from one member to the next, as the one that binds comes first. Outside metals each face has its own zero, its vacuum level, so a change of binding energy between faces includes that of their potentials, and spectra wouldn't show it as it stands. Members can differ in their site and coverage, and their own records have the known errors."], "members": [{"member": "Ti(NMe2)4", "note": "4f7/2 of surface W bonded to 10 W, and to N of the species; its sort is unchecked against measurements", "r²SCAN": -0.1, "RPBE": -0.1, "PBEsol": -0.09}, {"member": "Zr(NMe2)4", "note": "4f7/2 of surface W bonded to 10 W, and to N of the species; its sort is unchecked against measurements", "r²SCAN": -0.12, "RPBE": -0.12, "PBEsol": -0.1}, {"member": "Sn(NMe2)4", "note": "4f7/2 of surface W bonded to 10 W, and to N and Sn of the species; its sort is unchecked against measurements", "r²SCAN": -0.04, "RPBE": -0.05, "PBEsol": -0.04}, {"member": "Hf(NMe2)4", "note": "4f7/2 of surface W bonded to 10 W, and to N of the species; its sort is unchecked against measurements", "r²SCAN": -0.13, "RPBE": -0.12, "PBEsol": -0.11}], "agreement": {"margin": 0.1, "all methods": {"on_each_member's_sign": {"agree": 1, "disagree": 0, "too_close_to_tell": 3}, "on_each_pair's_order": {"agree": 0, "disagree": 0, "too_close_to_tell": 6}}, "RPBE against r²SCAN": {"on_each_member's_sign": {"agree": 2, "disagree": 0, "too_close_to_tell": 2}, "on_each_pair's_order": {"agree": 0, "disagree": 0, "too_close_to_tell": 6}, "mean_difference": 0.0, "mean_absolute_difference_as_percent_of_the_mean_size": null, "mean_absolute_difference_in_changes_between_members_as_percent_of_their_mean_size": null}, "PBEsol against r²SCAN": {"on_each_member's_sign": {"agree": 1, "disagree": 0, "too_close_to_tell": 3}, "on_each_pair's_order": {"agree": 0, "disagree": 0, "too_close_to_tell": 6}, "mean_difference": 0.0125, "mean_absolute_difference_as_percent_of_the_mean_size": null, "mean_absolute_difference_in_changes_between_members_as_percent_of_their_mean_size": null}}}]}